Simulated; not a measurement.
{"formula": "Ba3Pb2(BO3)3Br", "space_group": "C222_1", "property": "Raman spectrum", "method": {"name": "harmonic modes at Γ, from force constants, Born charges and Raman tensors by perturbation theory in r²SCAN, with Placzek's formula for a powder's areas at 532 nm and 300 K, off resonance", "program": "The DFT code, with our own scripts for the modes, their symmetries and their areas", "known_error": "In our tests on 40 insulators, half of 110 measured Raman lines were met within 1.4%, and nine in ten within 7%; the line of largest area was the one that is measured strongest in 8 of 10 crystals (whose spectra we took from memory), and no efficiency was set against a measured one."}, "notes": ["Strongest means of largest area. Widths aren't calculated, and a narrow line may stand taller.", "Only a few kinds of bond are examined in naming a mode's motion, so it may also stretch others.", "The vibrations are calculated without spin–orbit coupling, which can shift them with such heavy atoms.", "Stability away from Γ wasn't calculated.", "The remaining notes are on the crystal's structure and ground state.", "The gap in r²SCAN is typically 20 to 30% too narrow, by our tests.", "With spin–orbit coupling a gap in r²SCAN is usually too narrow, so it needn't be nearer the real one than the gap without."], "caution": "Some of these results are doubtful; see the notes after them.", "structure": {"cell": {"a": 10.576, "b": 14.161, "c": 8.139}, "sites": [["Ba", "4a", 0.2399, 0, 0], ["Ba", "4b", 0, 0.3481, 0.25], ["Ba", "4b", 0, 0.6485, 0.25], ["Pb", "8c", 0.1521, 0.1185, 0.4157], ["B", "4a", 0.619, 0, 0], ["B", "8c", 0.2121, 0.2179, 0.0422], ["O", "4a", 0.489, 0, 0], ["O", "8c", 0.139, 0.1622, 0.1439], ["O", "8c", 0.1636, 0.3033, 0.9892], ["O", "8c", 0.169, 0.3103, 0.4937], ["O", "8c", 0.1823, 0.4937, 0.8503], ["Br", "4b", 0, 0.9126, 0.25]], "relaxed_in": "r²SCAN", "starting_structure": "a calculated one from the Materials Project"}, "values": {"lines_allowed_by_symmetry": 105, "strongest_line_cm-1": 199, "strongest_line_percent_of_area": 15, "strongest_line_efficiency_1e-9_per_cm_per_sr": 78, "total_efficiency_1e-9_per_cm_per_sr": 530, "lines": [{"frequency_cm-1": 42, "symmetry": "B2", "area_percent_of_strongest": null, "kinetic_energy_and_motion": "Ba 48%, Pb 24%, Br 23%"}, {"frequency_cm-1": 42, "symmetry": "A", "area_percent_of_strongest": null, "kinetic_energy_and_motion": "Br 90%"}, {"frequency_cm-1": 43, "symmetry": "B1", "area_percent_of_strongest": null, "kinetic_energy_and_motion": "Ba 69%, O 16%"}, {"frequency_cm-1": 49, "symmetry": "B2", "area_percent_of_strongest": null, "kinetic_energy_and_motion": "Br 35%, Pb 30%, Ba 27%"}, {"frequency_cm-1": 52, "symmetry": "B1", "area_percent_of_strongest": 1, "kinetic_energy_and_motion": "Pb 85%"}, {"frequency_cm-1": 55, "symmetry": "B3", "area_percent_of_strongest": 21, "kinetic_energy_and_motion": "Pb 61%, Ba 23%"}, {"frequency_cm-1": 55, "symmetry": "B1", "area_percent_of_strongest": 4, "kinetic_energy_and_motion": "Pb 66%, Br 17%"}, {"frequency_cm-1": 59, "symmetry": "B3", "area_percent_of_strongest": "<1", "kinetic_energy_and_motion": "Pb 63%, Ba 16%"}, {"frequency_cm-1": 60, "symmetry": "B2", "area_percent_of_strongest": "<1", "kinetic_energy_and_motion": "Pb 42%, Br 29%, Ba 17%"}, {"frequency_cm-1": 60, "symmetry": "A", "area_percent_of_strongest": 8, "kinetic_energy_and_motion": "Ba 56%, Pb 41%"}, {"frequency_cm-1": 63, "symmetry": "A", "area_percent_of_strongest": 16, "kinetic_energy_and_motion": "Pb 80%"}, {"frequency_cm-1": 66, "symmetry": "B2", "area_percent_of_strongest": "<1", "kinetic_energy_and_motion": "Ba 45%, Pb 45%"}, {"frequency_cm-1": 69, "symmetry": "B3", "area_percent_of_strongest": 2, "kinetic_energy_and_motion": "Br 57%, Ba 30%"}, {"frequency_cm-1": 72, "symmetry": "B1", "area_percent_of_strongest": 1, "kinetic_energy_and_motion": "Ba 42%, Br 39%"}, {"frequency_cm-1": 72, "symmetry": "A", "area_percent_of_strongest": 37, "kinetic_energy_and_motion": "Ba 61%, Pb 31%"}, {"frequency_cm-1": 73, "symmetry": "B3", "area_percent_of_strongest": 2, "kinetic_energy_and_motion": "Ba 50%, Br 29%, Pb 15%"}, {"frequency_cm-1": 74, "symmetry": "B1", "area_percent_of_strongest": 1, "kinetic_energy_and_motion": "Ba 42%, Br 27%, Pb 27%"}, {"frequency_cm-1": 77, "symmetry": "B1", "area_percent_of_strongest": 2, "kinetic_energy_and_motion": "Ba 62%, O 17%"}, {"frequency_cm-1": 80, "symmetry": "B3", "area_percent_of_strongest": 2, "kinetic_energy_and_motion": "Ba 65%, Pb 18%"}, {"frequency_cm-1": 86, "symmetry": "A", "area_percent_of_strongest": 27, "kinetic_energy_and_motion": "Ba 51%, Pb 43%"}, {"frequency_cm-1": 89, "symmetry": "B2", "area_percent_of_strongest": 19, "kinetic_energy_and_motion": "Ba 73%, Pb 23%"}, {"frequency_cm-1": 93, "symmetry": "B2", "area_percent_of_strongest": 8, "kinetic_energy_and_motion": "Ba 48%, Pb 44%"}, {"frequency_cm-1": 96, "symmetry": "B3", "area_percent_of_strongest": "<1", "kinetic_energy_and_motion": "Ba 60%, Pb 24%"}, {"frequency_cm-1": 97, "symmetry": "B1", "area_percent_of_strongest": "<1", "kinetic_energy_and_motion": "Ba 77%"}, {"frequency_cm-1": 100, "symmetry": "A", "area_percent_of_strongest": 32, "kinetic_energy_and_motion": "Pb 62%, Ba 28%"}, {"frequency_cm-1": 108, "symmetry": "B2", "area_percent_of_strongest": 19, "kinetic_energy_and_motion": "O 43%, Ba 43%"}, {"frequency_cm-1": 111, "symmetry": "B1", "area_percent_of_strongest": 2, "kinetic_energy_and_motion": "Ba 63%, O 18%"}, {"frequency_cm-1": 114, "symmetry": "B3", "area_percent_of_strongest": "<1", "kinetic_energy_and_motion": "Ba 70%"}, {"frequency_cm-1": 115, "symmetry": "B1", "area_percent_of_strongest": 2, "kinetic_energy_and_motion": "O 38%, Ba 33%, Br 21%"}, {"frequency_cm-1": 118, "symmetry": "A", "area_percent_of_strongest": 13, "kinetic_energy_and_motion": "Ba 60%, O 32%"}, {"frequency_cm-1": 122, "symmetry": "B2", "area_percent_of_strongest": 2, "kinetic_energy_and_motion": "O 58%, Ba 25%"}, {"frequency_cm-1": 123, "symmetry": "B1", "area_percent_of_strongest": 6, "kinetic_energy_and_motion": "O 38%, Br 31%, Ba 24%"}, {"frequency_cm-1": 128, "symmetry": "B3", "area_percent_of_strongest": 5, "kinetic_energy_and_motion": "Br 52%, Pb 30%, Ba 17%"}, {"frequency_cm-1": 129, "symmetry": "B3", "area_percent_of_strongest": 1, "kinetic_energy_and_motion": "O 66%, Ba 26%"}, {"frequency_cm-1": 137, "symmetry": "A", "area_percent_of_strongest": 12, "kinetic_energy_and_motion": "O 58%, Ba 31%"}, {"frequency_cm-1": 138, "symmetry": "B1", "area_percent_of_strongest": 2, "kinetic_energy_and_motion": "Ba 59%, Pb 17%"}, {"frequency_cm-1": 143, "symmetry": "B1", "area_percent_of_strongest": 1, "kinetic_energy_and_motion": "O 53%, Ba 26%; shifts BO₃ groups"}, {"frequency_cm-1": 144, "symmetry": "B3", "area_percent_of_strongest": 4, "kinetic_energy_and_motion": "Ba 64%, O 27%"}, {"frequency_cm-1": 155, "symmetry": "B1", "area_percent_of_strongest": "<1", "kinetic_energy_and_motion": "O 68%, Ba 21%; shifts BO₃ groups"}, {"frequency_cm-1": 155, "symmetry": "B2", "area_percent_of_strongest": 2, "kinetic_energy_and_motion": "O 65%, Ba 27%"}, {"frequency_cm-1": 162, "symmetry": "B3", "area_percent_of_strongest": 17, "kinetic_energy_and_motion": "O 79%"}, {"frequency_cm-1": 166, "symmetry": "B1", "area_percent_of_strongest": "<1", "kinetic_energy_and_motion": "O 84%"}, {"frequency_cm-1": 168, "symmetry": "B2", "area_percent_of_strongest": 8, "kinetic_energy_and_motion": "O 89%"}, {"frequency_cm-1": 173, "symmetry": "B3", "area_percent_of_strongest": 2, "kinetic_energy_and_motion": "O 80%; shifts BO₃ groups"}, {"frequency_cm-1": 178, "symmetry": "B2", "area_percent_of_strongest": 2, "kinetic_energy_and_motion": "O 86%; turns BO₃ groups"}, {"frequency_cm-1": 179, "symmetry": "A", "area_percent_of_strongest": 8, "kinetic_energy_and_motion": "O 83%; shifts BO₃ groups"}, {"frequency_cm-1": 185, "symmetry": "B3", "area_percent_of_strongest": 5, "kinetic_energy_and_motion": "O 74%, Ba 17%"}, {"frequency_cm-1": 185, "symmetry": "B2", "area_percent_of_strongest": 14, "kinetic_energy_and_motion": "O 91%; turns BO₃ groups"}, {"frequency_cm-1": 191, "symmetry": "A", "area_percent_of_strongest": 8, "kinetic_energy_and_motion": "O 94%; turns BO₃ groups"}, {"frequency_cm-1": 194, "symmetry": "B1", "area_percent_of_strongest": 2, "kinetic_energy_and_motion": "O 88%"}, {"frequency_cm-1": 198, "symmetry": "B1", "area_percent_of_strongest": 2, "kinetic_energy_and_motion": "O 89%; turns BO₃ groups"}, {"frequency_cm-1": 199, "symmetry": "A", "area_percent_of_strongest": 100, "kinetic_energy_and_motion": "O 79%; shifts BO₃ groups"}, {"frequency_cm-1": 202, "symmetry": "B1", "area_percent_of_strongest": 2, "kinetic_energy_and_motion": "O 86%; turns BO₃ groups"}, {"frequency_cm-1": 207, "symmetry": "B2", "area_percent_of_strongest": 1, "kinetic_energy_and_motion": "O 89%; turns BO₃ groups"}, {"frequency_cm-1": 212, "symmetry": "A", "area_percent_of_strongest": 31, "kinetic_energy_and_motion": "O 94%; turns BO₃ groups"}, {"frequency_cm-1": 214, "symmetry": "B3", "area_percent_of_strongest": "<1", "kinetic_energy_and_motion": "O 76%; shifts BO₃ groups"}, {"frequency_cm-1": 215, "symmetry": "B2", "area_percent_of_strongest": "<1", "kinetic_energy_and_motion": "O 87%; turns BO₃ groups"}, {"frequency_cm-1": 221, "symmetry": "B3", "area_percent_of_strongest": 1, "kinetic_energy_and_motion": "O 88%; turns BO₃ groups"}, {"frequency_cm-1": 230, "symmetry": "B1", "area_percent_of_strongest": "<1", "kinetic_energy_and_motion": "O 86%"}, {"frequency_cm-1": 234, "symmetry": "B2", "area_percent_of_strongest": "<1", "kinetic_energy_and_motion": "O 81%, B 16%; shifts BO₃ groups"}, {"frequency_cm-1": 237, "symmetry": "A", "area_percent_of_strongest": 73, "kinetic_energy_and_motion": "O 82%; shifts BO₃ groups"}, {"frequency_cm-1": 267, "symmetry": "B1", "area_percent_of_strongest": 1, "kinetic_energy_and_motion": "O 87%; turns BO₃ groups"}, {"frequency_cm-1": 267, "symmetry": "B2", "area_percent_of_strongest": "<1", "kinetic_energy_and_motion": "O 80%, B 19%; shifts BO₃ groups"}, {"frequency_cm-1": 272, "symmetry": "B3", "area_percent_of_strongest": "<1", "kinetic_energy_and_motion": "O 93%; turns BO₃ groups"}, {"frequency_cm-1": 278, "symmetry": "B1", "area_percent_of_strongest": "<1", "kinetic_energy_and_motion": "O 86%; stretches Pb–O"}, {"frequency_cm-1": 287, "symmetry": "A", "area_percent_of_strongest": 4, "kinetic_energy_and_motion": "O 88%; turns BO₃ groups"}, {"frequency_cm-1": 300, "symmetry": "A", "area_percent_of_strongest": 15, "kinetic_energy_and_motion": "O 94%; turns BO₃ groups"}, {"frequency_cm-1": 325, "symmetry": "B2", "area_percent_of_strongest": "<1", "kinetic_energy_and_motion": "O 85%; stretches Pb–O"}, {"frequency_cm-1": 329, "symmetry": "B3", "area_percent_of_strongest": "<1", "kinetic_energy_and_motion": "O 85%; stretches Pb–O"}, {"frequency_cm-1": 559, "symmetry": "B1", "area_percent_of_strongest": "<1", "kinetic_energy_and_motion": "O 90%; bends BO₃ groups"}, {"frequency_cm-1": 559, "symmetry": "B2", "area_percent_of_strongest": 2, "kinetic_energy_and_motion": "O 90%; bends BO₃ groups"}, {"frequency_cm-1": 561, "symmetry": "A", "area_percent_of_strongest": 7, "kinetic_energy_and_motion": "O 91%; bends BO₃ groups"}, {"frequency_cm-1": 561, "symmetry": "B3", "area_percent_of_strongest": 2, "kinetic_energy_and_motion": "O 92%; bends BO₃ groups"}, {"frequency_cm-1": 567, "symmetry": "B1", "area_percent_of_strongest": "<1", "kinetic_energy_and_motion": "O 92%; bends BO₃ groups"}, {"frequency_cm-1": 570, "symmetry": "B3", "area_percent_of_strongest": "<1", "kinetic_energy_and_motion": "O 90%; bends BO₃ groups"}, {"frequency_cm-1": 572, "symmetry": "A", "area_percent_of_strongest": 2, "kinetic_energy_and_motion": "O 91%; bends BO₃ groups"}, {"frequency_cm-1": 581, "symmetry": "B2", "area_percent_of_strongest": "<1", "kinetic_energy_and_motion": "O 94%; bends BO₃ groups"}, {"frequency_cm-1": 599, "symmetry": "B1", "area_percent_of_strongest": "<1", "kinetic_energy_and_motion": "O 91%; bends BO₃ groups"}, {"frequency_cm-1": 600, "symmetry": "B3", "area_percent_of_strongest": 1, "kinetic_energy_and_motion": "O 92%; bends BO₃ groups"}, {"frequency_cm-1": 602, "symmetry": "B2", "area_percent_of_strongest": 1, "kinetic_energy_and_motion": "O 93%; bends BO₃ groups"}, {"frequency_cm-1": 612, "symmetry": "A", "area_percent_of_strongest": 46, "kinetic_energy_and_motion": "O 90%; bends BO₃ groups"}, {"frequency_cm-1": 736, "symmetry": "B1", "area_percent_of_strongest": 1, "kinetic_energy_and_motion": "B 79%, O 21%; bends BO₃ groups"}, {"frequency_cm-1": 736, "symmetry": "A", "area_percent_of_strongest": "<1", "kinetic_energy_and_motion": "B 79%, O 21%; bends BO₃ groups"}, {"frequency_cm-1": 743, "symmetry": "B3", "area_percent_of_strongest": 1, "kinetic_energy_and_motion": "B 79%, O 21%; bends BO₃ groups"}, {"frequency_cm-1": 745, "symmetry": "B2", "area_percent_of_strongest": 1, "kinetic_energy_and_motion": "B 78%, O 22%; bends BO₃ groups"}, {"frequency_cm-1": 754, "symmetry": "B1", "area_percent_of_strongest": 1, "kinetic_energy_and_motion": "B 82%, O 18%; bends BO₃ groups"}, {"frequency_cm-1": 756, "symmetry": "B2", "area_percent_of_strongest": "<1", "kinetic_energy_and_motion": "B 82%, O 18%; bends BO₃ groups"}, {"frequency_cm-1": 889, "symmetry": "B3", "area_percent_of_strongest": "<1", "kinetic_energy_and_motion": "O 99%; stretches B–O symmetrically"}, {"frequency_cm-1": 892, "symmetry": "A", "area_percent_of_strongest": 2, "kinetic_energy_and_motion": "O 99%; stretches B–O symmetrically"}, {"frequency_cm-1": 921, "symmetry": "B3", "area_percent_of_strongest": "<1", "kinetic_energy_and_motion": "O 100%; stretches B–O symmetrically"}, {"frequency_cm-1": 921, "symmetry": "B1", "area_percent_of_strongest": "<1", "kinetic_energy_and_motion": "O 100%; stretches B–O symmetrically"}, {"frequency_cm-1": 923, "symmetry": "B2", "area_percent_of_strongest": "<1", "kinetic_energy_and_motion": "O 100%; stretches B–O symmetrically"}, {"frequency_cm-1": 923, "symmetry": "A", "area_percent_of_strongest": 2, "kinetic_energy_and_motion": "O 100%; stretches B–O symmetrically"}, {"frequency_cm-1": 1183, "symmetry": "B1", "area_percent_of_strongest": 6, "kinetic_energy_and_motion": "B 75%, O 25%; stretches B–O antisymmetrically"}, {"frequency_cm-1": 1184, "symmetry": "B2", "area_percent_of_strongest": 3, "kinetic_energy_and_motion": "B 75%, O 25%; stretches B–O antisymmetrically"}, {"frequency_cm-1": 1217, "symmetry": "B1", "area_percent_of_strongest": "<1", "kinetic_energy_and_motion": "B 76%, O 24%; stretches B–O antisymmetrically"}, {"frequency_cm-1": 1218, "symmetry": "A", "area_percent_of_strongest": 7, "kinetic_energy_and_motion": "B 75%, O 25%; stretches B–O antisymmetrically"}, {"frequency_cm-1": 1226, "symmetry": "B3", "area_percent_of_strongest": "<1", "kinetic_energy_and_motion": "B 75%, O 25%; stretches B–O antisymmetrically"}, {"frequency_cm-1": 1229, "symmetry": "A", "area_percent_of_strongest": 12, "kinetic_energy_and_motion": "B 75%, O 25%; stretches B–O antisymmetrically"}, {"frequency_cm-1": 1239, "symmetry": "B1", "area_percent_of_strongest": 1, "kinetic_energy_and_motion": "B 74%, O 26%; stretches B–O antisymmetrically"}, {"frequency_cm-1": 1240, "symmetry": "B3", "area_percent_of_strongest": "<1", "kinetic_energy_and_motion": "B 75%, O 25%; stretches B–O antisymmetrically"}, {"frequency_cm-1": 1253, "symmetry": "A", "area_percent_of_strongest": 16, "kinetic_energy_and_motion": "B 73%, O 27%; stretches B–O antisymmetrically"}, {"frequency_cm-1": 1264, "symmetry": "B2", "area_percent_of_strongest": "<1", "kinetic_energy_and_motion": "B 75%, O 25%; stretches B–O antisymmetrically"}, {"frequency_cm-1": 1264, "symmetry": "B3", "area_percent_of_strongest": "<1", "kinetic_energy_and_motion": "B 73%, O 27%; stretches B–O antisymmetrically"}, {"frequency_cm-1": 1274, "symmetry": "B2", "area_percent_of_strongest": "<1", "kinetic_energy_and_motion": "B 73%, O 27%; stretches B–O antisymmetrically"}], "optical_modes_by_where_symmetry_allows_them": {"Raman": "24A", "Raman and infrared": "29B1 + 26B2 + 26B3"}, "mean_electronic_permittivity": 3.68}, "ground_state": {"method": "r²SCAN", "program": "dft", "energy_above_hull_meV_per_atom": 0, "magnetic_order": "none"}, "notes_on_the_results": {"notes": ["Its lines under 50 cm⁻¹ aren't counted among the strongest, in the shares or in the efficiencies. They lie close to the laser's own line, and their areas go nearly as the inverse square of an unsure frequency. As calculated, and in percent of the strongest line above 50 cm⁻¹, those areas are 19 at 42, 17 at 42, 8 at 43 and 4 at 49 cm⁻¹.", "The line at 237 cm⁻¹ is 73% as strong as the strongest, so the calculation's error could make them change places.", "In the vibration at 199 cm⁻¹, with the largest move of an atom taken as 0.1 Å, the first-order changes of length include +0.02 to +0.05 Å for Pb–O (2.30 to 2.42 Å long, and changing most at 2.30) and −0.07 to +0.09 Å for Ba–O (2.63 to 3.14 Å long, and changing most at 2.81).", "For the three strongest lines above 50 cm⁻¹, the sites with at least 15% of the kinetic energy are: O4 (37%) and O3 (20%) in the A line at 199 cm⁻¹; O5 (34%), O3 (24%) and O1 (15%) in the A line at 237 cm⁻¹; O3 (42%), O4 (22%) and O2 (22%) in the A line at 612 cm⁻¹. An element's sites are numbered in the structure's order.", "Polar modes are given at their transverse frequencies, with only the Raman area that is scattered within about 15 cm⁻¹ of those. Their longitudinal and oblique waves scatter at other frequencies, up to 1311 cm⁻¹, and are left out of the lines, the total and the shares."]}, "run_times": {"this_property": ["r²SCAN DFPT Γ-point phonons, permittivity and Born charges with their ground state (36 atoms, 3×3×3 k-mesh, further k-points of its own for the field's response): 5.1 min on 16 vCPUs (Intel Xeon).", "r²SCAN DFPT Raman tensors and χ⁽²⁾ with their ground state (36 atoms, 2×2×2 k-mesh, 3×3×3 k-mesh for the density and further k-points of its own for the field's response): 4.5 min on 16 vCPUs (Intel Xeon).", "Together these used 2.6 vCPU-hours."]}}